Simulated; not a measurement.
{"formula": "Li2(OH)I", "space_group": "Pnma", "property": "point defect", "of": {"defect": "Li vacancy"}, "method": {"name": "r²SCAN supercell at one k-point, searched from several starting structures in PBEsol, corrected for its size, and set against HSE06's band edges", "program": "VASP 6.6.1, with our DFT code for the band edges and the permittivity, and pydefect 0.10.1 for the correction"}, "notes": ["Charges from +3 to −1 were calculated, in a supercell of 80 atoms whose images lie 12.3 Å apart. There, at one mean-value k-point, away from Γ, VASP relaxed 16 defect structures with PBEsol, and then, with r²SCAN, the best at each charge that the defect held. A relaxation stops, often at its first step in the second functional, once it is predicted to gain under 4 meV more in the first or 8 meV in the second, and that gain is counted. One that runs out of steps may have up to 50 meV left. The size correction (after Kumagai and Oba) uses a static permittivity of 4.3 to 5.0 by axis.", "The band edges are HSE06's, by our DFT code, 5.4 eV apart. Aligned by the mean electrostatic potential, HSE06's valence-band top lies 0.39 eV below r²SCAN's, and its conduction-band bottom 0.08 eV above r²SCAN's, whose gap is 4.97 eV with the supercell's settings. These values leave out spin–orbit coupling, which narrows the ground state's gap by 0.24 eV. Unless it is said below, a deep level stays put while those edges move, so its depth changes by that edge's shift.", "The remaining notes are on the crystal's structure and ground state.", "The gap in r²SCAN is typically 20 to 30% too narrow, by our tests.", "With spin–orbit coupling a gap in r²SCAN is usually too narrow, so it needn't be nearer the real one than the gap without."], "caution": "Some of these results are doubtful; see the notes after them.", "structure": {"cell": {"a": 10.335, "b": 5.556, "c": 6.664}, "sites": [["Li", "8d", 0.1095, 0.0004, 0.061], ["O", "4c", 0.4804, 0.25, 0.4177], ["H", "4c", 0.4499, 0.25, 0.2804], ["I", "4c", 0.3258, 0.25, 0.9154]], "relaxed_in": "r²SCAN", "starting_structure": "a calculated one from the Materials Project"}, "values": {"stable_charges": null, "transition_levels": null, "formation_energy_with_fermi_level_at_valence_band_top_eV": null, "formation_energy_with_fermi_level_in_mid_gap_eV": null}, "ground_state": {"method": "r²SCAN", "program": "our DFT code", "energy_above_hull_meV_per_atom": 0, "magnetic_order": "none"}, "notes_on_the_results": {"notes": ["The defect's levels aren't settled, since at a charge of +3 and +2 the whole cell rearranged. Started from the same rearrangement, the perfect supercell gains nothing that matters in PBEsol, so the rearrangement is the defect's own, and reaches too far for this cell.", "The study goes on without counting those runs of the defect, so none of the numbers below is settled. That leaves no calculated state at a charge of +3 and +2, though one there may be stable. It may lie far lower, so any formation energy below may be far too high, and any charge beyond those that were calculated is a guess. As the Fermi level rises through the gap, the defect's charge goes from 0 to −1. (0/−1) lies 1.80 eV above the valence-band top and 3.65 eV below the conduction-band bottom: its hole traps itself on a pair of I that were 4.77 Å apart. That comes from the closed shell's own orbital, counted from the band edge, which avoids the self-interaction that spreads such a carrier. This level moves with that edge, so HSE06's shift is no part of its depth.", "At a charge of −1, its 2 nearest O (at first 1.93 Å away) move about 0.3 Å outwards. At a charge of 0 the defect has the trapped hole. It is shared by two I, which close from 4.77 to 3.33 Å and hold 49% and 47% of its orbital.", "Formation energy, not settled: 0.88 eV with the Fermi level in mid-gap (1.81 eV at the valence-band top and −1.84 eV at the conduction-band bottom), under the conditions of growth that favour the defect most, with a chemical potential, counted from the element at 0 K, of −1.76 eV for Li, in equilibrium with I₂ gas at 1000 K and 1 bar and solid Li₄(OH)₃I (structure by analogy). Under the conditions that favour it least, it costs 0.15 eV more. Where the energy is below zero, the defect would form until it had moved the Fermi level.", "At a charge of 0 the defect can capture an electron from the conduction-band bottom, which frees 3.65 eV. Its luminescence isn't settled, since its levels aren't, so these numbers are only for information. The atoms then move, by 12.5 amu^½ Å in mass-weighted distance, and give 1.44 eV to phonons, so the emission peaks at 2.22 eV. Of that relaxation, 0.28 eV is the correction for the cell's size, mostly for the ions' polarisation beyond it. The motion and its forces are only those within the cell. By the forces that set off that motion, the phonons' mean energy is 31 meV, and so the Huang–Rhys factor is 46. That makes the band 0.50 eV wide at half its height in the cold, and 0.68 eV at 300 K. The two states' parabolas cross 0.85 eV up, which is the classical barrier to capture without light. Any error in HSE06's gap passes into these energies.", "At a charge of +3 and +2 at least one starting structure didn't settle, or rearranged the whole cell, and is left out.", "These further numbers aren't settled. States at a charge of +3 and +2 aren't counted, since the whole cell rearranged. If they are counted, then by r²SCAN's own states, at +3, +2, +1, 0 and −1, without the trapped one, (+2/0) lies 0.34 eV above the valence-band top, and the uncounted state at a charge of +3 misses being stable by 0.46 eV. A carrier in a wide orbital is counted from its band edge there, and moves with it from r²SCAN to HSE06. The energy of so spread a hole depends on the cell. At its one k-point, the perfect crystal's highest filled level lies 0.05 eV below the valence-band top.", "The remaining notes are on the crystal's structure and ground state.", "The competing phase LiI in space group P6_3mc has its ions in tetrahedra, and isn't the usual form, which is rock salt."], "on_the_method": {"known_error": "This sort of defect wasn't checked systematically, but donors' levels deeper than 0.1 eV were 0.4 eV from measured ones on average, and anion vacancies' 0.6 eV; formation energies were 0.5 eV off for Schottky and Frenkel pairs, nearly all in halides, and a like calculation of neutral oxygen vacancies was 0.8 eV off."}}, "run_times": {"this_property": ["Our DFT code, r²SCAN single point (20 atoms, 24 k-points): 11 s on 4 vCPUs (AMD EPYC).", "Our DFT code, HSE06 single point with band energies (20 atoms, 18 k-points, bands at 2 k-points): 52 s on 16 vCPUs (AMD EPYC).", "Our DFT code, r²SCAN single point with band energies (20 atoms, 64 k-points, bands at 4 k-points): 17 s on 4 vCPUs (AMD EPYC).", "Our DFT code, r²SCAN DFPT Γ-point phonons, permittivity and Born charges with their ground state (20 atoms, 24 k-points, further k-points of its own for the field's response): 28 s on 16 vCPUs (AMD EPYC).", "pydefect, finite-size charge corrections, 24 runs: 2 to 3 s each on 4 vCPUs, summing to 57 s.", "Its runs, timed or not, include those on the perfect crystal, and any on an element, but not those behind its hull of competing phases."]}}